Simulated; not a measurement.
{"formula": "C20H14N2O8", "space_group": "P-1", "property": "point defect", "of": {"defect": "N vacancy"}, "method": {"name": "HSE06 supercell at one k-point, with the atoms held where r²SCAN+rVV10 left them after a search in PBEsol, and corrected for its size", "program": "VASP 6.6.1, with our DFT code for the band gap and the permittivities, and pydefect 0.10.1 for the correction", "known_error": "Seven anion vacancies' levels were 0.5 eV from measured ones on average."}, "notes": ["Charges from +3 to −1 were calculated, in a supercell of 132 atoms whose images lie 10.9 Å apart. There, at one mean-value k-point, away from Γ, VASP relaxed nine defect structures with PBEsol, and then, with r²SCAN+rVV10, the best at each charge that the defect held. A relaxation stops, often at its first step in the second functional, once it is predicted to gain under 4 meV more in the first or 8 meV in the second, and that gain is counted. One that runs out of steps may have up to 50 meV left. The size correction (after Kumagai and Oba) uses a static permittivity of 3.3 to 8.5 by axis.", "Only the nearest neighbours are listed, so longer bonds may be left out."], "caution": "Some of these results are doubtful; see the notes after them.", "values": {"host_band_gap_eV": 2.29, "stable_charges": [0], "further_charges_may_be_stable": true, "transition_levels": []}, "structure": {"cell": {"a": 3.629, "b": 10.012, "c": 12.196, "alpha": 67.95, "beta": 83.53, "gamma": 84.18}, "sites": [["C", "2i", 0.034, 0.2123, 0.2861], ["C", "2i", 0.0462, 0.659, 0.321], ["C", "2i", 0.0966, 0.9774, 0.4589], ["C", "2i", 0.1134, 0.7295, 0.1888], ["C", "2i", 0.1142, 0.29, 0.1677], ["C", "2i", 0.1684, 0.0673, 0.3347], ["C", "2i", 0.2879, 0.5373, 0.3171], ["C", "2i", 0.3677, 0.6018, 0.1907], ["C", "2i", 0.3788, 0.0071, 0.2588], ["C", "2i", 0.4502, 0.0898, 0.1403], ["H", "2i", 0.015, 0.4016, 0.1253], ["H", "2i", 0.1345, 0.7344, 0.6615], ["H", "2i", 0.2092, 0.8664, 0.4832], ["H", "2i", 0.2754, 0.3869, 0.4774], ["H", "2i", 0.3796, 0.2961, 0.0092], ["H", "2i", 0.3846, 0.9501, 0.9219], ["H", "2i", 0.4926, 0.8962, 0.2929], ["O", "2i", 0.005, 0.8409, 0.1117], ["O", "2i", 0.1418, 0.3043, 0.6015], ["O", "2i", 0.4095, 0.4147, 0.3936], ["O", "2i", 0.4344, 0.4323, 0.8861], ["N", "2i", 0.3186, 0.2281, 0.0985]], "relaxed_in": "r²SCAN+rVV10", "starting_structure": "a measured one from the Crystallography Open Database"}, "ground_state": {"method": "r²SCAN+rVV10", "program": "our DFT code", "energy_above_hull_meV_per_atom": 295, "magnetic_order": "none"}, "notes_on_the_results": {"notes": ["VASP then ran HSE06 on two of the defect's structures and on the perfect cell, with the atoms held. Those are the states that were stable in r²SCAN or might become so, and the hybrid hasn't tested any other charge. The valence-band top is the perfect cell's highest level, moved by r²SCAN's step from its k-point to the true top, and the gap of 2.3 eV is HSE06's by our DFT code.", "A charge of −1 isn't counted, since its last carriers may belong to the host, and stay near the defect only in so small a cell. But it may be a real state of the defect.", "As the Fermi level rises through the gap, the defect's charge seems to go from 0 to −1. (0/−1) isn't settled, and came out 1.88 eV above the valence-band top and 0.41 eV below the conduction-band bottom. No positive state was found to be stable in the gap.", "Counting from the valence-band top, the study from r²SCAN+rVV10's energies, in the same gap, has no level in the gap.", "At a charge of 0, with one unpaired electron and 67% of the atoms' spin on five C, its nearest H (at first 1.06 Å away) moves about 0.7 Å outwards, and two C have formed a bond of 1.46 Å. At a charge of −1, one H atom nearby moves 1.0 Å towards the site, and then has 1 C at 1.08 Å, while 3 other H atoms move 0.5 to 0.8 Å, and two C have formed a bond of 1.45 Å.", "At a charge of 0, HSE06 leaves a force of 0.7 eV/Å, net of any in the perfect cell, on an atom, so that state might gain up to some tenths of an eV by relaxing.", "The remaining notes are on the crystal's structure and ground state.", "Its volume ends 6% smaller than in the measured structure from which it began. The calculation leaves out thermal and zero-point expansion.", "In our tests on crystals of molecules, so narrow a gap in r²SCAN+rVV10 was typically 25 to 40% narrower than HSE06's, which may itself be too narrow."]}, "run_times": {"this_property": ["Our DFT code, r²SCAN single point, 2 runs (44 atoms): 5 s (32 k-points) and 15 s (108 k-points) on 16 vCPUs (AMD EPYC).", "Our DFT code, r²SCAN single point with band energies, 3 runs (44 atoms): from 5 s (48 k-points, bands at 4 k-points) to 20 s (32 k-points, bands at 106 k-points) on 16 vCPUs (AMD EPYC), summing to 37 s.", "Our DFT code, HSE06 single point with band energies (44 atoms, 48 k-points, bands at 2 k-points): 3.6 min on 32 vCPUs (Intel Xeon).", "Our DFT code, r²SCAN DFPT Γ-point phonons, permittivity and Born charges with their ground state (44 atoms, 60 k-points, further k-points of its own for the field's response): 96 s on 16 vCPUs (AMD EPYC).", "pydefect, finite-size charge corrections, 9 runs: 2 to 5 s each on 4 vCPUs, summing to 26 s.", "Its runs, timed or not, include those on the perfect crystal, and the semilocal search for the defect's structures."]}}